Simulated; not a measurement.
{"formula": "AgGaOS", "space_group": "P2_1/c", "property": "refractive index and optical absorption", "method": {"name": "r²SCAN by independent particles, moved to HSE06's gap, without excitons, local fields, phonons or spin–orbit coupling", "program": "dft", "known_error": "In our tests on 54 crystals with direct gaps over 1.2 eV, it missed the refractive index measured below the gap by 3% on average, while Abbe numbers were about a quarter too high, and absorption near the edge was often only half the measured."}, "notes": ["The onsets share the error of HSE06's gap. In our tests on 80 compounds of Cu or Ag, HSE06 missed the measured gap by 0.35 eV on average, and was usually too narrow.", "The remaining notes are on the crystal's structure and ground state.", "r²SCAN puts Cu's and Ag's filled d levels too high, so such a compound's gap is typically 0.6 to 1.1 eV too narrow, and can close."], "caution": "Some of these results are doubtful; see the notes after them.", "structure": {"cell": {"a": 9.218, "b": 5.508, "c": 5.834, "beta": 98.09}, "sites": [["Ag", "4e", 0.0398, 0.2183, 0.3365], ["Ga", "4e", 0.3992, 0.0887, 0.3128], ["O", "4e", 0.4578, 0.1626, 0.6294], ["S", "4e", 0.1906, 0.5384, 0.6181]], "relaxed_in": "r²SCAN", "starting_structure": "a calculated one from the Open Quantum Materials Database"}, "values": {"refractive_index_at_long_wavelengths": 2.3, "electronic_permittivity": 5.27, "refractive_index_at_589_nm": 2.48, "refractive_index_at_589_nm_by_polarisation": {"at 30° from c": 2.4, "along b": 2.43, "at 38° from a": 2.6}, "birefringence_at_long_wavelengths": 0.165, "birefringence_at_589_nm": 0.205, "abbe_number": null, "onset_of_direct_absorption_at_1_per_μm_eV": 2.37, "onset_above_band_gap_eV": 0.44, "onset_of_direct_absorption_at_10_per_μm_eV": 3.31, "direct_absorption_at_589_nm_per_μm": 0.098, "efficiency_of_an_ideal_solar_cell_0.5_μm_thick_by_direct_absorption_percent": 13.2}, "ground_state": {"method": "r²SCAN", "program": "dft", "energy_above_hull_meV_per_atom": 103, "magnetic_order": "none"}, "notes_on_the_results": {"notes": ["Every transition is moved up by 0.67 eV, which makes the least direct gap 2.07 eV, as in HSE06. The band gap in HSE06 is 1.92 eV, and without phonons nothing is absorbed between the two.", "The transition across r²SCAN's least direct gap, at Γ, is forbidden or nearly so: its Kane energy 2|p|²/m is under 0.01 eV. The first transition at that point whose mean Kane energy is 1 eV or more lies 1.07 eV higher.", "Some polarisation reaches 1 per μm at 2.21 eV, and at 2.81 eV all of them do, a spread of 0.61 eV. The first polarisation lies at 39° from c and the last at 15° from a, 74° apart.", "Up to 9 eV, the mean ε₂, smoothed, has peaks of 6.8 at 5.0 eV, 5.3 at 5.8 eV and 5.4 at 7.3 eV.", "Light of 589 nm lies above the direct gap, so the index there is the real part of a complex one, which we haven't tested and which can change fast with the wavelength. The mean index rises by 0.1564 from 656 to 486 nm, for an Abbe number of 9.5, which doesn't count, since the crystal absorbs at or near those wavelengths.", "Sunlight (AM1.5G) offers 16.4 mA/cm² above the band gap of 1.92 eV, of which a film 500 nm thick on a mirror, with no reflection at its front, absorbs 8.9 by direct transitions. With only the radiative loss of a perfect absorber with that gap, a film's efficiency would be 13.2%.", "The remaining notes are on the crystal's structure and ground state.", "The crystal's relaxation began in space group P2_1 with 16 atoms in the primitive cell, and ended within 0.03 Å of the higher symmetry of space group P2_1/c.", "Started from a learned potential's guess instead, DFT relaxes the crystal into another form, with space group P2_1/c and 18.66 Å³ per atom, which is 7 meV per atom lower, and which the energy above the hull doesn't count."]}, "run_times": {"this_property": ["HSE06 single point with band energies (16 atoms, 48 k-points, bands at 3 k-points): 33 s on 16 vCPUs (AMD EPYC).", "r²SCAN single point with independent-particle optics, 2 runs (16 atoms, 60 k-points): 34 s (1 k-point for the optics, 23 empty bands) and 11 min (58 empty bands) on 4 vCPUs (AMD EPYC).", "Together these used 56 vCPU-minutes."]}}